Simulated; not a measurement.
{"formula": "C4H10Cl2CuN2O4", "space_group": "C2/c", "property": "effective masses", "method": {"name": "r²SCAN+rVV10 without spin–orbit coupling or phonons, as the bare bands' conductivity masses, averaged over each edge's carriers at 300 K", "program": "The DFT code and BoltzTraP2 26.3.1"}, "notes": ["A carrier's mass is the harmonic mean over directions.", "The distance to the next band is the least at one k-point, among the states within 0.1 eV of the edge.", "The masses are averaged over magnetic domains.", "The moments are held in their order, which a real crystal may have lost at 300 K. Another order, even of nearly the same energy, can halve or double a heavy mass.", "Values are capped at 50 mₑ. A heavier mass is only rough, and the interpolation's noise can make it far too light.", "The remaining notes are on the crystal's structure and ground state.", "r²SCAN binds monovalent Cu in oxides too weakly against divalent Cu and the metal, by about 0.1 eV for each Cu atom in our test against measurement. So it makes Cu₂O unstable against CuO and Cu, though the real one is stable. r²SCAN binds monovalent Cu in halides too weakly against divalent Cu and the metal, by 0.3 to 0.5 eV for each Cu atom in our tests against measurement. So it makes the real CuCl, CuBr and CuI unstable, and halides with less Cu too stable.", "Without a U, the gap in r²SCAN+rVV10 of a compound with moments on an open d shell can be several times too narrow.", "r²SCAN+rVV10 can choose the wrong magnetic order, or give one to a crystal that really has none."], "caution": "Some of these results are doubtful; see the notes after them.", "values": {"electron_mass_mₑ": "over 50", "electron_masses_by_direction_mₑ": {"along c": "over 50", "along b": "over 50", "normal to the bc plane": "over 50"}, "electron_density_of_states_mass_mₑ": 24, "effective_density_of_conduction_states_at_300_K_per_cm3": 2.9e+21, "distance_to_the_next_conduction_band_of_its_spin_eV": 0.0, "hole_mass_mₑ": 6.8, "hole_masses_by_direction_mₑ": {"along b": 3.3, "at 3° from the normal to the bc plane": 8.4, "at 3° from c": 45}, "hole_density_of_states_mass_mₑ": 5.1, "effective_density_of_valence_states_at_300_K_per_cm3": 2.9e+20, "distance_to_the_next_valence_band_of_its_spin_eV": 0.01}, "structure": {"cell": {"a": 20.657, "b": 3.892, "c": 15.206, "beta": 132.71}, "sites": [["N", "8f", 0.0449, 0.1281, 0.4708], ["H", "8f", 0.0194, 0.2813, 0.6503], ["H", "8f", 0.0793, 0.2122, 0.4485], ["H", "8f", 0.0827, 0.0918, 0.1982], ["H", "8f", 0.1995, 0.3965, 0.1132], ["H", "8f", 0.2157, 0.3374, 0.8041], ["Cu", "4c", 0.25, 0.25, 0], ["C", "8f", 0.0342, 0.0685, 0.6193], ["C", "8f", 0.078, 0.2065, 0.5792], ["O", "8f", 0.1453, 0.3898, 0.6494], ["O", "8f", 0.2337, 0.2235, 0.1118], ["Cl", "8f", 0.1321, 0.4038, 0.3774]], "relaxed_in": "r²SCAN+rVV10", "starting_structure": "a measured one from the Crystallography Open Database"}, "ground_state": {"method": "r²SCAN+rVV10", "program": "dft", "energy_above_hull_meV_per_atom": 123, "magnetic_order": "antiferromagnetic"}, "notes_on_the_results": {"notes": ["Electrons: 110 mₑ along c, 520 along b and 850 normal to the bc plane, with a harmonic mean of 250. Their density-of-states mass, with all bands and valleys, is 23.7 mₑ. At the edge's own wavevector, the next band of its spin lies 0.03 eV higher. Among the states within 0.1 eV of the edge, that vertical distance falls to zero.", "The gap of these bands, 1.75 eV, is well under HSE06's, 3.78, but HSE06 can overstate the gaps of such compounds, so either may be the nearer.", "The magnetic cell is twice as large as the crystal's primitive cell. That folds the bands, so the next band can be the same one, brought from another wavevector."], "on_the_method": {"known_error": "We have no test on magnets or on crystals of molecules or on bands as narrow as its electrons' and holes', whose masses depend strongly on the functional, and whose real carriers often hop as small polarons."}}, "run_times": {"this_property": ["r²SCAN+rVV10 single point with band energies, 7 runs (92 atoms, 48 k-points, spin-polarised): from 43 s (bands at 1 k-point) to 3.8 min (bands at 160 k-points) on 16 vCPUs (AMD EPYC), summing to 19 min.", "BoltzTraP2, band interpolation and Boltzmann transport (92 atoms, 16 bands, 217 irreducible k-points): 4 s on 4 vCPUs (AMD EPYC).", "Together these used 5.1 vCPU-hours."]}}